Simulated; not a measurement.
{"reaction": "GeH3(NMe2) → GeH2 + HNMe2", "what": "Reductive elimination of H–NMe2 from (dimethylamino)germane, in the gas", "ligands": {"NMe2": "dimethylamido"}, "about": "Each species is calculated as one uncharged molecule in vacuum, in its lowest form found, whatever its form in a real solid, liquid or vapour. Molecules are chosen to fill series, and some have never been made.", "series": ["Reductive elimination of H–NMe2 from MH3(NMe2), in the gas", "Reductive elimination of H–X from GeH3X, in the gas"], "method": {"program": "The DFT code, in Gaussian basis sets, with all electrons and scalar relativity (X2C).", "structures": "Shapes, conformers and spins were searched with the learned potential OrbMol-v2. The lowest few of each spin were then relaxed in PBE0-D3(BJ), which also gave the harmonic vibrations. That used x2c-TZVPPall on C and H, and the energies' basis on other atoms.", "energies": "Single points on those structures, each with a search for lower electronic states, in x2c-TZVPPall (quadruple zeta from K on) with added diffuse functions, and with no counterpoise correction. Open shells are unrestricted, and so is a singlet where that lowers it. Each species has the spin that is lowest in ωB97M-V, which is the main method. ωB97M(2) is a double hybrid.", "CCSD(T)": "On restricted Hartree–Fock orbitals, in x2c-TZVPPall, plus MP2's change on going to x2c-QZVPPall with added diffuse functions. Hf to Hg instead have cc-pwCVTZ-PP and cc-pwCVQZ-PP, with core potentials. The valence is correlated, with any shells just under it, and the rest is frozen. It isn't extrapolated to a complete basis.", "thermal_terms": "An ideal gas at 1 bar, of rigid rotors with PBE0-D3(BJ)'s unscaled harmonic vibrations. The entropy of modes under about 100 cm⁻¹ is damped by Grimme's formula. Only one conformer counts, so entropies and free energies of floppy molecules are rough. All the methods share these terms, and the spin–orbit shift.", "charges_and_bond_orders": "Intrinsic charges and spin populations come from the DFT code's own form of intrinsic atomic orbitals, and bond orders are Wiberg–Mayer indices in similar orbitals.", "spin_orbit_coupling": "Only degenerate radicals' first-order lowering is counted, from their PBE0 orbitals, or for a free atom from the DFT code's built-in PBE atom."}, "check_against_measurements": "This reaction counts as unchecked, as the check had too few cases like it. On 16 measured enthalpies of reductive elimination (of H2, CH4, SiH4 or a halogen, mostly from groups 13 and 14), ωB97M-V is off by a mean of 11 kJ/mol (3.7%), and passes the marks that were set beforehand.", "check_of_the_search": "Of 139 random reactions that were searched again, with 2.5 times the effort and other random starts, 0 of 263 species and 2 of 32 saddles came out over 4 kJ/mol lower. The largest fall in a barrier was 41 kJ/mol (13%). The reaction enthalpies moved by a mean of 0.1 kJ/mol (0.04%). That leaves out 1 whose repeat hadn't ended.", "products_less_reactants": {"enthalpy_at_298_K_kJ_per_mol": {"ωB97M-V": 141.6, "PBE0-D3(BJ)": 153.5, "r²SCAN-D4": 163.0, "ωB97M(2)": 154.7, "CCSD(T)": 150.6}, "agreement": "The 5 values agree on its sign. They span 21 kJ/mol, or 15% of ωB97M-V's.", "its_parts_kJ_per_mol": {"ωB97M-V electronic energy": 142.3, "spin–orbit shift": 0.0, "PBE0-D3(BJ) zero-point energy": -4.6, "heating to 298 K": 3.9}, "PBE0-D3(BJ)_entropy_at_298_K_J_per_mol_K": 156, "ωB97M-V_Gibbs_energy_at_1_bar_kJ_per_mol": {"298 K": 95, "500 K": 64, "700 K": 33}, "D3(BJ)_dispersion's_part_of_PBE0's_value_kJ_per_mol": 8.7}, "barrier": {"path": "One step, in the reactant's spin, in which a hydrogen moves from the centre to the ligand, which leaves. No other mechanism was searched, and one may be faster.", "search": "It's the lowest found in 16 tries with the learned potential OrbMol-v2, refined in PBE0-D3(BJ). Only the potential's own saddle, which lies close by, was followed downhill to both sides.", "check_against_measurements": "This reaction counts as unchecked, as the check had too few cases like it. A check on 9 measured activation energies (of β-hydride elimination from alkyls of B, Al and Ga, and of the decay of SiH4, Si2H6 and GeH4) missed its marks, as only 5 gave a saddle in PBE0. With ωB97M-V added for such saddles, 9 of the same cases give one, and ωB97M-V is off by a mean of 10 kJ/mol (6.3%), and most on Si2H6, whose saddle lies under its products. Its changes between like molecules are 83% off, and too few are clear for a verdict.", "from_the_separate_reactants_to_the_saddle_without_tunnelling": {"enthalpy_at_298_K_kJ_per_mol": {"ωB97M-V": 217.9, "PBE0-D3(BJ)": 204.9, "r²SCAN-D4": 196.4, "ωB97M(2)": 221.0, "CCSD(T)": 216.1}, "agreement": "The 5 values agree on its sign. They span 25 kJ/mol, or 11% of ωB97M-V's.", "its_parts_kJ_per_mol": {"ωB97M-V electronic energy": 225.9, "spin–orbit shift": 0.0, "PBE0-D3(BJ) zero-point energy": -8.1, "heating to 298 K": 0.2}, "PBE0-D3(BJ)_entropy_at_298_K_J_per_mol_K": 2, "ωB97M-V_Gibbs_energy_at_1_bar_kJ_per_mol": {"298 K": 217, "500 K": 217, "700 K": 218}, "D3(BJ)_dispersion's_part_of_PBE0's_value_kJ_per_mol": -0.4}, "saddle_in_PBE0-D3(BJ)": {"imaginary_wavenumber_cm⁻¹": 1474, "breaking": [{"bond": "Ge–H", "length_Å": 1.616, "order": 0.67}, {"bond": "Ge–N", "length_Å": 1.993, "order": 0.83}], "forming": [{"bond": "N–H", "length_Å": 1.505, "order": 0.27}], "moving_hydrogen's_intrinsic_charge_e": 0.14, "centre's_intrinsic_charge_e": 0.25, "atoms_Å": "Ge 0.000 0.000 0.000; H 0.965 -0.978 0.703; H -0.924 1.033 0.830; H -0.274 -0.592 -1.402; C -2.884 -0.343 0.156; N -1.716 -0.237 0.986; C -1.725 -1.028 2.186; H -3.795 -0.149 0.732; H -2.972 -1.338 -0.309; H -2.833 0.393 -0.651; H -0.868 -0.769 2.811; H -1.665 -2.106 1.968; H -2.634 -0.844 2.769"}}, "rates": {"method": "Transition-state theory for this one path, with no tunnelling or recrossing. It's capped where the step or its reverse would outrun the collisions of hard spheres 5 Å across. It's the forward rate alone, in the high-pressure limit, so a small molecule at a reactor's pressure can be far slower, and a surface far faster. The rates aren't checked against measurements, and an error of 10 kJ/mol changes one 8-fold at 300 °C. The methods share their entropies, whose error can be tenfold too, and isn't in the spread.", "200 °C": {"log10_of_the_rate_per_s": {"ωB97M-V": -11.0, "PBE0-D3(BJ)": -9.6, "r²SCAN-D4": -8.6, "ωB97M(2)": -11.3, "CCSD(T)": -10.8}, "spread_across_methods_in_powers_of_ten": 2.7, "in_ωB97M-V": {"set_by": "the saddle", "ΔH_kJ_per_mol": 217, "log10_of_the_prefactor_of_exp(−ΔH/RT)_per_s": 13.0}}, "300 °C": {"log10_of_the_rate_per_s": {"ωB97M-V": -6.7, "PBE0-D3(BJ)": -5.6, "r²SCAN-D4": -4.8, "ωB97M(2)": -7.0, "CCSD(T)": -6.6}, "spread_across_methods_in_powers_of_ten": 2.2, "in_ωB97M-V": {"set_by": "the saddle", "ΔH_kJ_per_mol": 217, "log10_of_the_prefactor_of_exp(−ΔH/RT)_per_s": 13.0}}, "400 °C": {"log10_of_the_rate_per_s": {"ωB97M-V": -3.8, "PBE0-D3(BJ)": -2.8, "r²SCAN-D4": -2.1, "ωB97M(2)": -4.0, "CCSD(T)": -3.6}, "spread_across_methods_in_powers_of_ten": 1.9, "in_ωB97M-V": {"set_by": "the saddle", "ΔH_kJ_per_mol": 216, "log10_of_the_prefactor_of_exp(−ΔH/RT)_per_s": 13.0}}}, "species": [{"species": "GeH3(NMe2)", "name": "(dimethylamino)germane", "formula": "C2H9GeN", "spin": "singlet", "starts_relaxed": {"by the learned potential": 16, "by DFT, until clearly higher": 1}, "in_PBE0-D3(BJ)": {"bonds_to_the_centre": [{"ligand": "H", "count": 2, "distances_Å": {"Ge–H": 1.527}, "bond_order": 0.96, "relaxed_force_constant_N_per_m": 270, "ligand's_intrinsic_charge_e": -0.09}, {"ligand": "H", "count": 1, "distances_Å": {"Ge–H": 1.542}, "bond_order": 0.91, "relaxed_force_constant_N_per_m": 250, "ligand's_intrinsic_charge_e": -0.13}, {"ligand": "NMe2", "count": 1, "distances_Å": {"Ge–N": 1.836}, "bond_order": 0.88, "relaxed_force_constant_N_per_m": 323, "ligand's_intrinsic_charge_e": -0.32}], "angles_degrees": {"H–Ge–H": [109, 112], "H–Ge–N": [107, 112]}, "centre's_charge_e": {"intrinsic": 0.62, "Bader": 1.59}, "dipole_moment_D": 0.47, "highest_filled_level_eV": -6.27, "orbital_gap_eV": 6.01, "zero_point_energy_kJ_per_mol": 276.1, "entropy_at_298_K_J_per_mol_K": 336, "strongest_harmonic_infrared_bands_[cm⁻¹,km/mol]": [[620, 89], [842, 174], [2075, 158], [2163, 124], [2950, 188]], "atoms_Å": "Ge 0.000 0.000 0.000; H 1.148 0.108 1.001; H -0.156 1.274 -0.827; H 0.255 -1.192 -0.945; C -2.774 -0.161 0.218; N -1.544 -0.204 0.973; C -1.537 -1.268 1.949; H -3.621 -0.009 0.897; H -2.973 -1.084 -0.352; H -2.762 0.674 -0.485; H -0.610 -1.252 2.525; H -1.645 -2.272 1.506; H -2.366 -1.132 2.653"}}, {"species": "GeH2", "name": "germylene", "formula": "H2Ge", "spin": "singlet", "spins_tried": ["singlet", "triplet"], "starts_relaxed": {"by the learned potential": 18, "by DFT, until clearly higher": 6}, "in_PBE0-D3(BJ)": {"bonds_to_the_centre": [{"ligand": "H", "count": 2, "distances_Å": {"Ge–H": 1.589}, "bond_order": 0.99, "relaxed_force_constant_N_per_m": 214, "ligand's_intrinsic_charge_e": -0.1}], "angles_degrees": {"H–Ge–H": [91]}, "centre's_charge_e": {"intrinsic": 0.2, "Bader": 0.81}, "dipole_moment_D": 0.24, "highest_filled_level_eV": -6.96, "orbital_gap_eV": 3.93, "zero_point_energy_kJ_per_mol": 28.4, "entropy_at_298_K_J_per_mol_K": 220, "strongest_harmonic_infrared_bands_[cm⁻¹,km/mol]": [[932, 56], [1906, 318], [1917, 357]], "atoms_Å": "Ge 0.000 0.000 0.000; H 1.074 0.072 -1.170; H 0.936 -0.985 0.825"}}, {"species": "HNMe2", "name": "dimethylamine", "formula": "C2H7N", "smiles": "CNC", "spin": "singlet"}], "run_times": ["search over shapes, conformers and spins, with the learned potential OrbMol-v2, 3 runs (3 to 13 atoms): 16 to 36 s each on 4 vCPUs (AMD EPYC).", "PBE0-D3(BJ) relaxations and vibrations, in the DFT code, 3 runs (3 to 13 atoms): 17 to 123 s each on 4 vCPUs (AMD EPYC).", "single points in four functionals, with PBE0's charges and bond orders, in the DFT code, 4 runs (3 to 13 atoms): 13 to 106 s each on 4 vCPUs (AMD EPYC).", "CCSD(T) in a triple-zeta basis, and MP2 in a quadruple-zeta one, in the DFT code, 2 runs (13 atoms): 42 to 43 s each on 16 vCPUs (AMD EPYC).", "CCSD(T) in a triple-zeta basis, and MP2 in a quadruple-zeta one, in the DFT code (3 atoms): 5 s on 4 vCPUs (AMD EPYC).", "CCSD(T) in a triple-zeta basis, and MP2 in a quadruple-zeta one, in the DFT code (10 atoms): 11 s on 8 vCPUs (AMD EPYC).", "search for the saddle point, with the learned potential OrbMol-v2 (13 atoms): 89 s on 4 vCPUs (AMD EPYC).", "PBE0-D3(BJ) saddle search and vibrations, in the DFT code (13 atoms): 134 s on 4 vCPUs (AMD EPYC)."]}